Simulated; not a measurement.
{"formula": "PbTe", "space_group": "Fm-3m", "property": "point defect", "of": {"defect": "Pb vacancy"}, "method": {"name": "HSE06 supercell at one k-point, with the atoms relaxed from where r²SCAN+rVV10 left them after a search in PBEsol, and corrected for its size, with r²SCAN+rVV10's changes of energy in a larger supercell of 128 atoms", "program": "VASP 6.6.1, with our DFT code for the band gap and the permittivities, our DFT code for the step to the valence-band top, and pydefect 0.10.1 for the correction", "known_error": "This sort of defect wasn't checked systematically, but donors' levels deeper than 0.1 eV were 0.3 eV from measured ones on average, and anion vacancies' 0.5 eV; those tests had no larger supercell and no relaxation in the hybrid. Any check of this hybrid's levels against measurement, here or in the notes, used r²SCAN's step from the supercell's highest filled level to the valence-band top. None was repeated with the hybrid's own step, which is used here. That step is calculated in our DFT code, and is taken to be the same in VASP."}, "notes": ["Charges from +4 to −2 were calculated, in a supercell of 54 atoms whose images lie 13.8 Å apart. There, at one mean-value k-point, away from Γ, VASP relaxed 26 defect structures with PBEsol, and then, with r²SCAN+rVV10, the best at each charge that the defect held. A relaxation stops, often at its first step in the second functional, once it is predicted to gain under 4 meV more in the first or 8 meV in the second, and that gain is counted. One that runs out of steps may have up to 50 meV left. The size correction (after Kumagai and Oba) uses a static permittivity of over 200.", "The remaining notes are on the crystal's structure and ground state.", "The ground state's two gaps alone don't show whether spin–orbit coupling has inverted the bands.", "Without spin–orbit coupling, the gap in r²SCAN+rVV10 of a compound of Pb, Bi or Po can be far wider than the real one, as it is in PbTe and Bi₂Te₃.", "With spin–orbit coupling a gap in r²SCAN+rVV10 is usually too narrow, unless the bands are inverted, so it needn't be nearer the real one than the gap without."], "caution": "Some of these results are doubtful; see the notes after them.", "structure": {"cell": {"a": 6.492}, "sites": [["Pb", "4a", 0, 0, 0], ["Te", "4b", 0.5, 0.5, 0.5]], "relaxed_in": "r²SCAN+rVV10", "starting_structure": "a measured one from the Crystallography Open Database"}, "values": {"host_band_gap_eV": 1.15, "stable_charges": [2, -2], "transition_levels": [{"charges": "+2/-2", "above_valence_band_eV": 0.11, "below_conduction_band_eV": 1.04}]}, "ground_state": {"method": "r²SCAN+rVV10", "program": "our DFT code", "energy_above_hull_meV_per_atom": 0, "magnetic_order": "none"}, "notes_on_the_results": {"notes": ["VASP then relaxed the perfect cell and six of the defect's structures in HSE06, on the same lattice but without dispersion forces. The perfect cell's atoms hardly moved. The valence-band top is the perfect cell's highest level, moved by HSE06's own step from its k-point to the true top, and the gap of 1.1 eV is HSE06's by our DFT code. These values leave out spin–orbit coupling, which narrows the ground state's gap by 0.93 eV. The step from the perfect cell's highest filled level to the valence-band top is 0.33 eV, by two HSE06 runs in our DFT code on r²SCAN+rVV10's structures: the perfect supercell at its one k-point, and the crystal's own cell on a k-mesh. Having only one k-point shifts that level, usually downwards through the exact exchange, and counting the step from it cancels that error.", "With r²SCAN+rVV10, VASP also relaxed the states that are stable or nearly so in a larger supercell, of 128 atoms whose images lie 18.4 Å apart, and corrected them likewise. That changed their energies by +0.07 eV at +3, +0.08 eV at +2, +0.12 eV at +1, +0.08 eV at 0 and −0.05 eV at −2. HSE06 wasn't run in that cell, and its energies at those charges are given the same changes.", "As the Fermi level rises through the gap, the defect's charge goes from +2 to −2. (+2/−2) lies 0.11 eV above the valence-band top and 1.04 eV below the conduction-band bottom. It takes more than one electron at once (negative U), and there the charge +1 lies 0.63 eV higher, 0 lies 0.21 eV higher by a hydrogen-like estimate and −1 lies 0.10 eV higher by a hydrogen-like estimate.", "Counting from the valence-band top, the study from r²SCAN+rVV10's energies, in the same gap, has (+2/−2) at 0.04 eV.", "At a charge of −2, its 6 nearest Te (at first 3.25 Å away) move about 0.05 Å outwards. At a charge of +2, one Te atom nearby moves 2.9 Å, into the empty site, and then has 4 Te at 2.81 to 3.37 Å.", "At a charge of +4 it can rearrange, but the best such structure that was found misses being stable by 0.02 eV where it comes nearest: one Te atom nearby moves 3.7 Å, into the empty site, and then has 4 Te at 2.80 to 3.38 Å.", "The defect's own relaxation in HSE06 gained 0.12 eV at +4, 0.07 eV at +3, 0.07 eV at +2, 0.07 eV at +1, 0.07 eV at 0 and 0.01 eV at −2.", "At a charge of 0 or above, the vacancy's holes can bond the anions around it in many ways. So further starting structures brought those anions together, or moved one towards the empty site. The most promising new structures, if any, were also relaxed in r²SCAN+rVV10, and count where it finds them clearly lower. A still lower one isn't ruled out. That near the valence-band top, and at so high a charge, (+2/−2) may not lie in the gap at all, given the error of the correction for the cell's size.", "At a charge of +2 it has in effect become Te on Pb's site beside a vacancy of Te. No barrier to that change was calculated, so a plain vacancy may persist, with other levels. Only the nearest neighbours are listed, so longer bonds may be left out."]}, "run_times": {"this_property": ["Our DFT code, r²SCAN single point, 2 runs (2 atoms): 3 s (8×8×8 k-mesh) and 6 s (5×5×5 k-mesh) on 4 vCPUs (Intel Xeon).", "Our DFT code, r²SCAN single point with band energies, 3 runs (2 atoms): from 3 s (5×5×5 k-mesh, bands at 47 k-points) to 5 s (5×5×5 k-mesh, bands at 13 k-points) on 4 vCPUs, summing to 12 s.", "Our DFT code, HSE06 single point with band energies (2 atoms, 6×6×6 k-mesh, bands at 1 k-point): 8 s on 16 vCPUs (AMD EPYC).", "Our DFT code, r²SCAN DFPT Γ-point phonons, permittivity and Born charges with their ground state (2 atoms, 7×7×7 k-mesh, 11×11×11 k-mesh for the density and further k-points of its own for the field's response): 38 s on 4 vCPUs (AMD EPYC).", "Our DFT code, r²SCAN DFPT Γ-point phonons with their ground state (2 atoms, 11×11×11 k-mesh): 12 s on 4 vCPUs (AMD EPYC).", "pydefect, finite-size charge corrections, 36 runs: 2 to 3 s each on 4 vCPUs, summing to 85 s.", "Our DFT code, HSE06 single point of the perfect supercell for the step to the valence-band top (54 atoms, 1 k-point): 22 s on 16 vCPUs (Intel Xeon).", "Our DFT code, HSE06 single point with band edges for the step to the valence-band top (2 atoms, 392 k-points): 8 s on 16 vCPUs (Intel Xeon).", "Its runs, timed or not, include those on the perfect crystal, and the semilocal search for the defect's structures."]}}